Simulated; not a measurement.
{"formula": "C6H18CaN2O7", "space_group": "C2/c", "property": "spin–orbit splittings at the band edges", "method": {"name": "r²SCAN with spin–orbit coupling", "program": "dft", "known_error": "In our tests on 11 semiconductors with no atom heavier than tellurium, r²SCAN's split-off energies were typically 5% under the measured ones (in Carrier and Wei, arXiv:cond-mat/0403409), while its gaps are usually too narrow, and its spin splittings have had only one test against measurement (Sakano et al., arXiv:1205.3005)."}, "notes": ["The bands, and so the gap, were made self-consistent with spin–orbit coupling, with no atom moved.", "The crystal has an inversion, which with time reversal keeps every level twofold, so no band's spins are split.", "Coordinates of k are in the reciprocal axes of the conventional cell.", "The remaining notes are on the crystal's structure and ground state.", "In a crystal of molecules, the gap in r²SCAN+rVV10 was typically 35 to 45% narrower than by G₀W₀ in our tests."], "values": {"r²SCAN_gap_without_the_coupling_eV": 5.24, "r²SCAN_gap_with_the_coupling_eV": 5.24, "valence_top_at": "near k = (0.08, 0.53, 0.03)", "conduction_bottom_at": "zone-boundary point k = (0.5, 0.5, 0)", "valence_spin_splitting_meV": 0, "valence_spin_splitting_coefficient_α_eV_Å": 0, "conduction_spin_splitting_meV": 0, "conduction_spin_splitting_coefficient_α_eV_Å": 0}, "structure": {"cell": {"a": 13.879, "b": 6.384, "c": 13.573, "beta": 109.44}, "sites": [["Ca", "4e", 0, 0.2358, 0.25], ["C", "8f", 0.102, 0.0399, 0.605], ["C", "8f", 0.1367, 0.1765, 0.0825], ["C", "8f", 0.2472, 0.21, 0.1524], ["O", "4e", 0, 0.6015, 0.25], ["O", "8f", 0.0429, 0.0523, 0.6574], ["O", "8f", 0.1364, 0.1987, 0.5712], ["O", "8f", 0.1593, 0.2072, 0.3833], ["N", "8f", 0.0708, 0.3376, 0.1037], ["H", "8f", 0.0029, 0.3389, 0.0438], ["H", "8f", 0.0221, 0.3002, 0.7062], ["H", "8f", 0.1025, 0.4819, 0.1044], ["H", "8f", 0.1333, 0.1766, 0.0004], ["H", "8f", 0.1546, 0.1896, 0.4537], ["H", "8f", 0.2296, 0.2492, 0.3936], ["H", "8f", 0.202, 0.4045, 0.864], ["H", "8f", 0.2265, 0.1343, 0.8602], ["H", "8f", 0.2541, 0.1961, 0.2347]], "relaxed_in": "r²SCAN+rVV10", "starting_structure": "a measured one from the Crystallography Open Database"}, "ground_state": {"method": "r²SCAN+rVV10", "program": "dft", "energy_above_hull_meV_per_atom": 62, "magnetic_order": "none"}, "notes_on_the_results": {"notes": ["Without the coupling, neither edge is a threefold level that lies clear of the other bands, so no split-off energy is given."]}, "run_times": {"this_property": ["r²SCAN single point, 2 runs (68 atoms): 7 s (25 k-points) and 28 s (72 k-points) on 16 vCPUs.", "r²SCAN single point with band energies, 3 runs (68 atoms, 25 k-points): from 16 s (bands at 58 k-points) to 19 s (bands at 46 k-points) on 16 vCPUs (AMD EPYC), summing to 51 s.", "r²SCAN+SOC single point with band energies (68 atoms, 25 k-points, with a search for the band edges over many further k-points): 21 s on 16 vCPUs (AMD EPYC).", "Together these used 29 vCPU-minutes."]}}